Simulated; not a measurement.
{"formula": "Sr4NCl5", "space_group": "C2/m", "property": "electric field gradients and quadrupole couplings", "method": {"name": "r²SCAN+rVV10", "program": "dft", "known_error": "In our tests on 74 crystals, 83 quadrupole couplings of various elements lay typically 10% from the measured ones, and within 25% four times in five, though small ones can be far off."}, "notes": ["The gradients are for atoms at rest. Vzz is the tensor's principal value of largest size. A coupling is the size of eQVzz/h, for the isotope's tabulated quadrupole moment Q (Stone, IAEA, INDC(NDS)-0833, 2021). A site's number counts its element's sites in the structure's order.", "The remaining notes are on the crystal's structure and ground state.", "The gap of a halide in r²SCAN+rVV10 is typically 25 to 35% too narrow, by our tests."], "values": {"sites": {"Sr1": {"Vzz_1e21_V_per_m2": -2.29, "asymmetry": 0.06, "isotope": "87Sr", "quadrupole_coupling_size_MHz": 16.9, "highest_NQR_line_MHz": 2.81}, "Sr2": {"Vzz_1e21_V_per_m2": -3.5, "asymmetry": 0.67, "isotope": "87Sr", "quadrupole_coupling_size_MHz": 25.8, "highest_NQR_line_MHz": 4.14}, "N": {"Vzz_1e21_V_per_m2": -0.47, "asymmetry": 0.6, "isotope": "14N", "quadrupole_coupling_size_MHz": 0.234, "highest_NQR_line_MHz": 0.211}, "Cl1": {"Vzz_1e21_V_per_m2": -4.05, "asymmetry": 0.23, "Vzz_axis": "at 89° to its shortest bond (to Sr)", "isotope": "35Cl", "quadrupole_coupling_size_MHz": 8.0, "highest_NQR_line_MHz": 4.03}, "Cl2": {"Vzz_1e21_V_per_m2": 2.27, "asymmetry": 0.31, "Vzz_axis": "at 28° to its shortest bond (to Sr)", "isotope": "35Cl", "quadrupole_coupling_size_MHz": 4.48, "highest_NQR_line_MHz": 2.27}, "Cl3": {"Vzz_1e21_V_per_m2": 0.96, "asymmetry": 0.01, "Vzz_axis": "at 48° to its shortest bond (to Sr)", "isotope": "35Cl", "quadrupole_coupling_size_MHz": 1.9, "highest_NQR_line_MHz": 0.951}}}, "structure": {"cell": {"a": 17.846, "b": 4.113, "c": 7.932, "beta": 107.95}, "sites": [["Sr", "4i", 0.1566, 0, 0.1129], ["Sr", "4i", 0.5005, 0, 0.2262], ["N", "2a", 0, 0, 0], ["Cl", "2c", 0, 0, 0.5], ["Cl", "4i", 0.3301, 0, 0.1392], ["Cl", "4i", 0.3313, 0, 0.6347]], "relaxed_in": "r²SCAN+rVV10", "starting_structure": "a calculated one from the Alexandria database"}, "ground_state": {"method": "r²SCAN+rVV10", "program": "dft", "energy_above_hull_meV_per_atom": 89, "magnetic_order": "none"}, "notes_on_the_results": {"notes": ["By Löwdin's projections, Cl1's p orbital along the axis of Vzz holds 1.87 electrons, and the two across it 1.80 each on average; Cl2's p orbital along the axis of Vzz holds 1.80 electrons, and the two across it 1.83 each on average; Cl3's p orbital along the axis of Vzz holds 1.81 electrons, and the two across it 1.82 each on average. These counts move charge from anions to cations, so they compare only between sites with like neighbours, and to about 0.03 electron. In our tests an imbalance of under 0.2 electron followed the gradient poorly."]}, "run_times": {"this_property": ["r²SCAN+rVV10 single point with electric field gradients (10 atoms, 160 k-points): 4 s on 16 vCPUs (AMD EPYC).", "r²SCAN+rVV10 single point (10 atoms, 160 k-points): 5 s on 16 vCPUs (AMD EPYC).", "Together these used 2.4 vCPU-minutes."]}}